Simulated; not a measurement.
{"reaction": "[LuCl3]2 → 2 LuCl3", "what": "Splitting the dimer of lutetium trichloride, in the gas", "about": "Each species is calculated as one uncharged molecule in vacuum, in its lowest form found, whatever its form in a real solid, liquid or vapour. Molecules are chosen to fill series, and some have never been made.", "series": ["Splitting the dimer of MCl3, in the gas", "Splitting the dimer of LuZ3, in the gas"], "method": {"program": "The DFT code, in Gaussian basis sets, with all electrons and scalar relativity (X2C).", "structures": "Shapes, conformers and spins were searched with the learned potential OrbMol-v2. The lowest few of each spin were then relaxed in PBE0-D3(BJ), which also gave the harmonic vibrations. That used x2c-TZVPPall on C and H, and the energies' basis on other atoms.", "energies": "Single points on those structures, each with a search for lower electronic states, in x2c-TZVPPall (quadruple zeta from K on) with added diffuse functions, and with no counterpoise correction. Open shells are unrestricted, and so is a singlet where that lowers it. Each species has the spin that is lowest in ωB97M-V, which is the main method. ωB97M(2) is a double hybrid.", "CCSD(T)": "On restricted Hartree–Fock orbitals, in x2c-TZVPPall, plus MP2's change on going to x2c-QZVPPall with added diffuse functions. Hf to Hg instead have cc-pwCVTZ-PP and cc-pwCVQZ-PP, with core potentials. The valence is correlated, with any shells just under it, and the rest is frozen. It isn't extrapolated to a complete basis.", "thermal_terms": "An ideal gas at 1 bar, of rigid rotors with PBE0-D3(BJ)'s unscaled harmonic vibrations. The entropy of modes under about 100 cm⁻¹ is damped by Grimme's formula. Only one conformer counts, so entropies and free energies of floppy molecules are rough. All the methods share these terms, and the spin–orbit shift.", "charges_and_bond_orders": "Intrinsic charges and spin populations come from the DFT code's own form of intrinsic atomic orbitals, and bond orders are Wiberg–Mayer indices in similar orbitals.", "spin_orbit_coupling": "Its shift is that of self-consistent two-component PBE0, in a triple-zeta basis with spin–orbit core potentials on heavy atoms. A light degenerate radical has its first-order lowering instead, and a free F, Cl or Br atom has its hydride's shift plus that lowering (an atom's from the DFT code's built-in PBE atom)."}, "check_against_measurements": "This reaction counts as unchecked, as the check had too few cases like it. On 20 measured enthalpies of splitting dimers (halides of Li, Na, K, Al, Ga, In, Sn and Fe, and Al2Me6), ωB97M-V is off by a mean of 5 kJ/mol (3.1%), and passes the marks that were set beforehand.", "check_of_the_search": "Of 139 random reactions that were searched again, with 2.5 times the effort and other random starts, 0 of 263 species and 2 of 32 saddles came out over 4 kJ/mol lower. The largest fall in a barrier was 41 kJ/mol (13%). The reaction enthalpies moved by a mean of 0.1 kJ/mol (0.04%). That leaves out 1 whose repeat hadn't ended.", "products_less_reactants": {"enthalpy_at_298_K_kJ_per_mol": {"ωB97M-V": 219.5, "PBE0-D3(BJ)": 217.5, "r²SCAN-D4": 224.3, "ωB97M(2)": 228.8, "CCSD(T)": 226.8}, "agreement": "The 5 values agree on its sign. They span 11 kJ/mol, or 5% of ωB97M-V's.", "its_parts_kJ_per_mol": {"ωB97M-V electronic energy": 225.1, "spin–orbit shift": -0.5, "PBE0-D3(BJ) zero-point energy": -3.1, "heating to 298 K": -2.0}, "PBE0-D3(BJ)_entropy_at_298_K_J_per_mol_K": 173, "ωB97M-V_Gibbs_energy_at_1_bar_kJ_per_mol": {"298 K": 168, "500 K": 130, "700 K": 93}, "D3(BJ)_dispersion's_part_of_PBE0's_value_kJ_per_mol": 16.8}, "ceilings_on_the_rate": {"method": "A rough ceiling, as no path was searched: the equilibrium constant, times the rate at which the two products would rejoin if every collision of hard spheres 5 Å across did so, and at most kT/h. A barrier to rejoining, a change of spin or the need to line up makes the real rate lower, perhaps by powers of ten. It's the forward rate alone, in the high-pressure limit, so a small molecule at a reactor's pressure can be far slower, and a surface far faster. The rates aren't checked against measurements, and an error of 10 kJ/mol changes one 8-fold at 300 °C. The methods share their entropies, whose error can be tenfold too, and isn't in the spread.", "200 °C": {"log10_of_the_rate_per_s": {"ωB97M-V": -5.7, "PBE0-D3(BJ)": -5.5, "r²SCAN-D4": -6.2, "ωB97M(2)": -6.7, "CCSD(T)": -6.5}, "spread_across_methods_in_powers_of_ten": 1.3, "in_ωB97M-V": {"set_by": "the products' parting", "ΔH_kJ_per_mol": 217, "log10_of_the_prefactor_of_exp(−ΔH/RT)_per_s": 18.2}}, "300 °C": {"log10_of_the_rate_per_s": {"ωB97M-V": -1.4, "PBE0-D3(BJ)": -1.2, "r²SCAN-D4": -1.9, "ωB97M(2)": -2.3, "CCSD(T)": -2.1}, "spread_across_methods_in_powers_of_ten": 1.0, "in_ωB97M-V": {"set_by": "the products' parting", "ΔH_kJ_per_mol": 215, "log10_of_the_prefactor_of_exp(−ΔH/RT)_per_s": 18.2}}, "400 °C": {"log10_of_the_rate_per_s": {"ωB97M-V": 1.6, "PBE0-D3(BJ)": 1.7, "r²SCAN-D4": 1.2, "ωB97M(2)": 0.8, "CCSD(T)": 1.0}, "spread_across_methods_in_powers_of_ten": 0.9, "in_ωB97M-V": {"set_by": "the products' parting", "ΔH_kJ_per_mol": 213, "log10_of_the_prefactor_of_exp(−ΔH/RT)_per_s": 18.1}}}, "species": [{"species": "[LuCl3]2", "name": "lutetium trichloride dimer", "formula": "Cl6Lu2", "spin": "singlet", "starts_relaxed": {"by the learned potential": 56, "by DFT, until clearly higher": 5}, "in_PBE0-D3(BJ)": {"bonds_to_the_centre": [{"ligand": "Cl", "count": 2, "binds": "bridging", "distances_Å": {"Lu–Cl": [2.576, 2.577]}, "sum_of_those_bonds'_orders": 1.15, "ligand's_intrinsic_charge_e": -0.32}, {"ligand": "Cl", "count": 4, "distances_Å": {"Lu–Cl": 2.378}, "bond_order": 1.02, "relaxed_force_constant_N_per_m": 211, "ligand's_intrinsic_charge_e": -0.38}], "angles_degrees": {"Cl–Lu–Cl": [86, 112, 113, 117]}, "distance_between_the_centres_Å": 3.766, "bond_order_between_the_centres": 0.03, "centre's_charge_e": {"intrinsic": 1.07, "Bader": 2.1}, "dipole_moment_D": 0.01, "highest_filled_level_eV": -9.26, "orbital_gap_eV": 6.56, "zero_point_energy_kJ_per_mol": 18.0, "entropy_at_298_K_J_per_mol_K": 519, "strongest_harmonic_infrared_bands_[cm⁻¹,km/mol]": [[246, 109], [258, 40], [344, 95], [360, 166]], "atoms_Å": "Lu 0.000 0.000 0.000; Cl -0.686 0.958 -2.291; Cl -0.874 1.267 1.813; Cl -0.262 -2.361 0.118; Lu 1.713 1.656 -2.916; Cl 2.398 0.696 -0.627; Cl 2.583 0.394 -4.735; Cl 1.977 4.017 -3.028"}}, {"species": "LuCl3", "name": "lutetium trichloride", "formula": "Cl3Lu", "spin": "singlet", "starts_relaxed": {"by the learned potential": 16, "by DFT, until clearly higher": 3}, "in_PBE0-D3(BJ)": {"bonds_to_the_centre": [{"ligand": "Cl", "count": 3, "distances_Å": {"Lu–Cl": 2.39}, "bond_order": 0.98, "relaxed_force_constant_N_per_m": 206, "ligand's_intrinsic_charge_e": -0.41}], "angles_degrees": {"Cl–Lu–Cl": [120]}, "centre's_charge_e": {"intrinsic": 1.23, "Bader": 2.13}, "dipole_moment_D": 0.01, "highest_filled_level_eV": -9.13, "orbital_gap_eV": 6.25, "zero_point_energy_kJ_per_mol": 7.4, "entropy_at_298_K_J_per_mol_K": 346, "strongest_harmonic_infrared_bands_[cm⁻¹,km/mol]": [[356, 186]], "atoms_Å": "Lu 0.000 0.000 0.000; Cl 0.769 1.714 1.478; Cl 0.113 -2.292 0.667; Cl -0.876 0.578 -2.147"}}], "notes_on_the_results": {"remarks": ["The dimer is bridged by 2 Cl."]}, "run_times": ["search over shapes, conformers and spins, with the learned potential OrbMol-v2, 2 runs (4 to 8 atoms): 19 to 70 s each on 4 vCPUs (AMD EPYC).", "PBE0-D3(BJ) relaxations and vibrations, in the DFT code (8 atoms): 1,654 s on 8 vCPUs (AMD EPYC).", "single points in four functionals, with PBE0's charges and bond orders, in the DFT code (8 atoms): 162 s on 8 vCPUs (AMD EPYC).", "PBE0-D3(BJ) relaxations and vibrations, in the DFT code (4 atoms): 281 s on 4 vCPUs (AMD EPYC).", "single points in four functionals, with PBE0's charges and bond orders, in the DFT code (4 atoms): 66 s on 4 vCPUs (AMD EPYC).", "PBE0 single points without and with spin–orbit coupling, in the DFT code (8 atoms): 30 s on 8 vCPUs (AMD EPYC).", "CCSD(T) in a triple-zeta basis, and MP2 in a quadruple-zeta one, in the DFT code (8 atoms): 24 s on one H200.", "PBE0 single points without and with spin–orbit coupling, in the DFT code (4 atoms): 16 s on 4 vCPUs (AMD EPYC).", "CCSD(T) in a triple-zeta basis, and MP2 in a quadruple-zeta one, in the DFT code (4 atoms): 42 s on 8 vCPUs (AMD EPYC)."]}